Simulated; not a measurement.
{"formula": "LaHg", "space_group": "Pm-3m", "property": "a calculation that gave no result", "of": {"calculation": "magnetocrystalline anisotropy", "settings": {"functional": "r2SCAN", "self-consistent": false}}, "method": {"name": "magnetocrystalline anisotropy, for the crystal as relaxed in r²SCAN", "program": "dft"}, "caution": "The crystal's structure or ground state is in some doubt; see the notes after the results.", "structure": {"cell": {"a": 3.896}, "sites": [["La", "1a", 0, 0, 0], ["Hg", "1b", 0.5, 0.5, 0.5]], "relaxed_in": "r²SCAN", "starting_structure": "a measured one from the Crystallography Open Database"}, "ground_state": {"method": "r²SCAN", "program": "dft", "energy_above_hull_meV_per_atom": 0, "magnetic_order": "ferromagnetic"}, "notes_on_the_results": {"notes": ["No orbital moments are given, since the spins' response to spin–orbit coupling could not be solved. By its cubic symmetry the crystal has no anisotropy of second order.", "The remaining notes are on the crystal's structure and ground state.", "DFT often gives a metal weak moments that the real one lacks, so this one's may not be real."]}, "run_times": {"this_calculation": ["r²SCAN single point with force-theorem magnetic anisotropy, stopped by an error (2 atoms, 686 k-points, spin-polarised): 7 s on 16 vCPUs (AMD EPYC)."]}}